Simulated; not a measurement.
{"formula": "PaPt5", "space_group": "F-43m", "property": "surface energy and work function", "of": {"face": "(1 1 1)", "terminations": ["Pt, with Pt at 0.53 Å and Pa at 1.08 Å beneath it as cut", "3 Pt, with Pa at 1.62 Å beneath it as cut"]}, "method": {"name": "r²SCAN on a slab", "program": "dft", "known_error": "In our r²SCAN tests, work functions were 0.2 eV too low on average and up to 0.7 (37 faces of 16 crystals), and five elements' mean surface energies within 21% of measurement; compounds' are untested."}, "notes": ["The slab has no spin, so any moment that Pa would take up at the face is left out.", "The surface stress is rough: in our test on one face of a metal, it went from 0.8 to 1.9 N/m with the mesh and the thickness.", "The cut breaks 37.3 Pt–Pt (2.63 to 3.10 Å) and 16.6 Pa–Pt (3.10 to 3.23 Å) bonds per nm², for the two new faces together.", "The slab's two sides differ, so its energy and stress are their means, and any pair of numbers is in the order of the terminations.", "The slab is bare and stoichiometric. A learned potential (PET-OMat) chose its cut and starting positions, from which r²SCAN relaxed it, with its middle held. A reconstruction may have been missed, and no other thickness was tried.", "The values leave out spin–orbit coupling.", "The remaining notes are on the crystal's structure and ground state.", "Few compounds of Pa have been made, so a missing competing phase is likelier than usual.", "DFT can miss strong correlation in the 5f bands of protactinium, so the real states at the Fermi level may be quite different."], "structure": {"cell": {"a": 7.469}, "sites": [["Pa", "4a", 0, 0, 0], ["Pt", "4c", 0.25, 0.25, 0.25], ["Pt", "16e", 0.6245, 0.6245, 0.6245]], "relaxed_in": "r²SCAN", "starting_structure": "a calculated one from the Materials Project", "slab": {"atoms": 24, "thickness_A": 17.2, "surface_cell": {"a": 5.28, "b": 5.28, "gamma": 120.0}}}, "values": {"mean_surface_energy_J_per_m2": 1.82, "work_function_eV": [5.21, 5.3], "mean_tensile_surface_stress_averaged_over_directions_N_per_m": 0.2, "outer_atoms_move_out_from_slab_middle_A": [{"Pt": -0.06}, {"Pt": -0.05}]}, "ground_state": {"method": "r²SCAN", "program": "dft", "energy_above_hull_meV_per_atom": 0, "magnetic_order": "none"}, "notes_on_the_results": {"notes": ["Another cut of this face gives 1.84 J/m², as the mean of its two sides."]}, "run_times": {"this_property": ["The learned potential PET-OMat, first guess at the structure, which DFT may not use (6 atoms): 12 s on 4 vCPUs (AMD EPYC).", "The learned potential PET-OMat, screening and relaxations of candidate slabs, 3 runs (at most 112 atoms): from 85 s (1 face) to 4.6 min (7 faces) on 16 vCPUs (AMD EPYC), summing to 7.5 min.", "r²SCAN relaxation in a fixed cell, 6 runs (cell with vacuum): from 27 s (24 atoms, 49 k-points, 5 steps) to 1.9 min (60 atoms, 20 k-points, 6 steps) on 16 vCPUs, summing to 7.2 min.", "r²SCAN single point, 8 runs: from 25 s (24 atoms, 121 k-points, cell with vacuum) to 3.6 min (60 atoms, 48 k-points, cell with vacuum) on 16 vCPUs (AMD EPYC), summing to 11 min.", "r²SCAN single point, 3 runs (6 atoms): from 82 s (1,936 k-points) to 2.6 min (2,200 k-points) on 4 vCPUs (AMD EPYC), summing to 5.5 min.", "Together these used 7.3 vCPU-hours.", "These runs were for 6 cuts of its faces together."]}}